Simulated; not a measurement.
{"formula": "V3CrFe2", "space_group": "P4/mmm", "property": "magnetic ground state among collinear orders", "method": {"name": "r²SCAN", "program": "dft", "known_error": "On metals of V to Ni other than oxides and halides in our tests, it told rightly whether a magnet has a net moment or is an antiferromagnet in 82 of 96, made strong magnets' net moments 14% too large on average, and gave moments to 13 of 22 that have no magnetic order. Its competing phases and elements may have used any of our builds. Put on one zero, their energies agreed within 0.13 meV per atom in nine of ten, but about one magnetic run in fifty ended in another state."}, "notes": ["The moments are spins alone, and a site's is that within a sphere whose radius is about 0.4 of its atom's shortest bond.", "A label such as V1 counts that element's sites, in the structure's order.", "The polarisation is averaged over about 0.1 eV.", "Moments that are too large can reverse the polarisation's sign, as they do in iron.", "r²SCAN puts the magnetic metals Cr, Fe and Co too low in energy beside many of their compounds, so one that has been made can seem unstable, most of all where that element is among its competing phases.", "In our tests r²SCAN made most magnetic metals' net moments too large, a few by over half. A weak moment can be several times too large, and even a large one may not be real.", "r²SCAN's large moments on V made several metals' volumes over 5% too large in our tests."], "caution": "Some of these results are doubtful; see the notes after them.", "structure": {"cell": {"a": 2.949, "c": 8.833}, "sites": [["V", "1a", 0, 0, 0], ["V", "2g", 0, 0, 0.3328], ["Cr", "1d", 0.5, 0.5, 0.5], ["Fe", "2h", 0.5, 0.5, 0.1684]], "relaxed_in": "r²SCAN", "starting_structure": "a calculated one from the Alexandria database"}, "values": {"magnetic_order": "ferrimagnetic", "kind_of_order_is_decided_in_this_method": true, "net_moment_μB_per_formula_unit": 1.44, "magnetisation_T": 0.22, "site_moments_μB": {"V1": -1.54, "V2": -1.42, "Cr": 1.86, "Fe": 2.47}, "spin_polarisation_at_fermi_level_percent": 2, "list_of_orders": [{"order": "the ground state's order (spins opposed in all of the Fe–V2 pairs at 2.54 Å, none of the Cr–Cr pairs at 2.95 Å, none of the Fe–Fe pairs at 2.95 Å and none at 2.98 Å)", "energy_meV_per_magnetic_atom": 0}, {"order": "spins opposed in half of the Fe–V2 pairs at 2.54 Å, none of the Cr–Cr pairs at 2.95 Å, none of the Fe–Fe pairs at 2.95 Å and all at 2.98 Å (0.6 to 1.3 μB on V and 0.8 to 2.2 μB on Fe)", "energy_meV_per_magnetic_atom": 92}, {"order": "spins opposed in half of the Cr–Cr pairs at 2.95 Å, half of the Fe–Fe pairs at 2.95 Å and none at 2.98 Å (no moment on V, 0.3 μB on Cr and 1.7 μB on Fe)", "energy_meV_per_magnetic_atom": 122}]}, "ground_state": {"method": "r²SCAN", "program": "dft", "energy_above_hull_meV_per_atom": 11}, "notes_on_the_results": {"notes": ["By their coarse meshes of k-points, the list's energies can be several meV off.", "Spins are opposed in all of the Fe–V2 pairs at 2.54 Å and in all of the Cr–V2 pairs at 2.56 Å.", "This is the lowest state found from 43 collinear starts. The list's distances and energies, per V or Cr or Fe atom, are from rougher runs with fewer k-points, on the structure relaxed from parallel spins. Some spins of a parallel start turned over by themselves, so there is no relaxed parallel state to compare with. The list leaves out further states, from +129 up."]}}